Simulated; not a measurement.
{"formula": "AlW2MoO8", "space_group": "P2/c", "property": "refractive index and optical absorption", "method": {"name": "r²SCAN+U by independent particles, moved to HSE06's gap, without excitons, local fields, phonons or spin–orbit coupling", "program": "dft", "known_error": "We have no test on magnets, and in our tests on 54 other crystals with direct gaps over 1.2 eV, it missed the refractive index measured below the gap by 3% on average."}, "notes": ["In a magnet one shift for all transitions is crude, and those within an ion's own shell, which colour many such crystals, are missing. If p, d or f levels of W form a band edge, spin–orbit coupling mixes them, which can brighten a weak or forbidden transition, though not one that parity forbids.", "Spin–orbit coupling, which is left out, may change the gap and this spectrum.", "The onsets share the error of HSE06's gap. In our one test on a magnet of a 4d or 5d metal HSE06's gap was about 2 eV wider than the measured one, and in 44 magnetic insulators of 3d metals it missed by 0.7 eV on average.", "The remaining notes are on the crystal's structure and ground state.", "The gap in r²SCAN+U may be too narrow, but a U on Mo or W can also open a gap in a crystal that is really a metal.", "The magnetic orders were compared without spin–orbit coupling, which is strong on W, and can change which is lowest.", "r²SCAN+U can choose the wrong magnetic order, or give one to a crystal that really has none."], "caution": "Some of these results are doubtful; see the notes after them.", "structure": {"cell": {"a": 5.115, "b": 5.579, "c": 10.339, "beta": 118.26}, "sites": [["Al", "2e", 0, 0.166, 0.25], ["W", "4g", 0.2576, 0.3404, 0.0026], ["Mo", "2f", 0.5, 0.8625, 0.25], ["O", "4g", 0.1916, 0.3867, 0.6066], ["O", "4g", 0.1984, 0.1351, 0.1392], ["O", "4g", 0.2546, 0.1167, 0.8688], ["O", "4g", 0.3023, 0.3773, 0.3807]], "relaxed_in": "r²SCAN+U (U = 3 eV on W and 2.7 eV on Mo)", "starting_structure": "a calculated one from the Alexandria database"}, "values": {"refractive_index_at_long_wavelengths": 2.44, "electronic_permittivity": 5.97, "refractive_index_at_589_nm": 2.47, "refractive_index_at_589_nm_by_polarisation": {"at 52° from a": 2.33, "along b": 2.46, "at 23° from c": 2.62}, "birefringence_at_long_wavelengths": 0.123, "birefringence_at_589_nm": 0.288, "abbe_number": null, "onset_of_direct_absorption_at_1_per_μm_eV": 1.62, "onset_above_band_gap_eV": 0.07, "onset_of_direct_absorption_at_10_per_μm_eV": 2.06, "direct_absorption_at_589_nm_per_μm": 9.2, "efficiency_of_an_ideal_solar_cell_0.5_μm_thick_by_direct_absorption_percent": 28.9}, "ground_state": {"method": "r²SCAN+U", "program": "dft", "energy_above_hull_meV_per_atom": 66, "magnetic_order": "antiferromagnetic"}, "notes_on_the_results": {"notes": ["Every transition is moved down by 0.28 eV, which makes the least direct gap 1.57 eV, as in HSE06. That is also its band gap, to within 0.02 eV.", "The transition across r²SCAN+U's least direct gap is forbidden or nearly so: its Kane energy 2|p|²/m is under 0.01 eV. The first transition at that point whose mean Kane energy is 1 eV or more lies 2.24 eV higher.", "The polarisations' onsets lie close together: their spread, from where one reaches 1 per μm to where all do, is 0.03 eV.", "Up to 9 eV, the mean ε₂, smoothed by 0.1 eV, has peaks of 2.0 at 2.0 eV and 5.5 at 5.1 eV.", "Light of 589 nm lies above the direct gap, so the index there is the real part of a complex one, which we haven't tested and which can change fast with the wavelength. The mean index doesn't rise from 656 nm to 486, where it is 2.73 and 2.53, so it has no Abbe number.", "Sunlight (AM1.5G) offers 27.3 mA/cm² above the band gap of 1.55 eV, of which a film 500 nm thick on a mirror, with no reflection at its front, absorbs 25.1. With only the radiative loss of a perfect absorber with that gap, a film's efficiency would be 28.9%.", "HSE06 can hold up moments and open a false gap in a compound of a 4d or 5d metal that is really a metal, as many ruthenates and molybdates are.", "The remaining notes are on the crystal's structure and ground state.", "A U works against bonds between atoms of Mo or W, and favours moments in their place. In this crystal, atoms of Mo or W have moments, and their polyhedra share edges or faces. Not all such neighbours really bond. But if these do, their moments, their couplings and the gap may be false, and a form with shorter bonds may be more stable. An oxide may also seem much more stable than it is: of 36 with such moments, the U lowered the energy above the hull in 28, and by over 100 meV per atom in 11."]}, "run_times": {"this_property": ["HSE06 single point with band energies, 2 runs (48 atoms, 16 k-points, bands at 7 k-points, spin-polarised): 77 s to 1.8 min each on 32 vCPUs (AMD EPYC).", "PBEsol+U single point, 2 runs (48 atoms, 6 k-points, spin-polarised): 13 to 18 s each on 4 vCPUs (AMD EPYC).", "PBEsol+U search for the lowest filling of the orbitals (48 atoms, 6 k-points, spin-polarised, light settings): 3.6 min on 4 vCPUs (AMD EPYC).", "r²SCAN+U single point with independent-particle optics (48 atoms, 84 k-points, 42-point k-mesh for the optics, 368 bands, k·p interpolation between the k-points, spin-polarised): 3.1 min on 16 vCPUs (AMD EPYC).", "r²SCAN+U single point with independent-particle optics (48 atoms, 84 k-points, 1 k-point for the optics, 124 empty bands, spin-polarised): 92 s on 16 vCPUs (AMD EPYC).", "Together these used 3.1 vCPU-hours."]}}